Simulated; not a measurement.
{"step": "Al(acac)Cl* → AlCl* + acac*", "abbreviations": {"acac": "acetylacetonate, C5H7O2"}, "face": "NiAl(110)", "about": "Part of a network of reactions for the thermal atomic layer deposition of NiAl on itself. The slab was cut from the crystal at rev-vdW-DF2's lattice (a = 2.881 Å), and is 6.2 Å thick, with its lowest 50% of atoms held and Al and Ni outermost. In rev-vdW-DF2 it had the lowest surface energy of 8 endings of 5 low-index faces that aren't polar, each in its smallest cell, at chemical potentials midway between those of the film's equilibria with its two neighbouring solids. In rev-vdW-DF2's tests of this slab with Cl, CO and an adatom, a finer k-mesh than the energies' moved an energy of adsorption by up to 0.02 eV (1.2%), a wider cell (where the site was the same) by 0.01 eV (1.1%), and more held layers by 0.04 eV (2.9%), where the percentages are of those energies' mean size.", "method": "Plane-wave PAW DFT in our DFT code. rev-vdW-DF2 made the structures and vibrations, from starts that learned potentials proposed, and r²SCAN+rVV10, optB88-vdW and RPBE are single points on those structures. optB88-vdW is close kin to rev-vdW-DF2, so their agreement shows little, and RPBE has no dispersion, so it binds large fragments too weakly. A star marks what is adsorbed. Each fragment is alone in its cell on a clean face, where a film that grows is crowded and rough. Energies are electronic, with no zero-point energy unless they say so. The slab is Al32Ni32, with its lowest 32 atoms held, in a cell of 0.94 nm² by 25 Å, with a dipole correction. Its k-mesh is 2×2 shifted for structures and 3×3 for energies, which are extrapolated from a Gaussian smearing of 0.2 eV. Each energy had a search for lower electronic states. rev-vdW-DF2's also tested for a magnet, and the other methods have spin only where it found one. Wavenumbers are with the slab held still, so by the reduced mass the stretch of a bond to one of its atoms is too low, by up to about half where that atom is much the lighter. Reactants and products are each at their lowest found, and apart, from runs that aren't among those timed here. Atoms count as bonded within 1.22 times the sum of their covalent radii plus 0.1 Å, and hollows of different stacking aren't told apart.", "search": "The learned potential PET-MAD began 32 scans, and refined the lowest, which it also tried at 24 other places. Another learned potential climbed from 32 copies of the lowest tops. DFT tried 2 of the lowest paths, and a lower one may exist. Moves between sites and conformers are taken to be faster than the step. One calculator jumped between all these structures, which is the likely cause of any warning on its trajectory's energy.", "known_errors": ["Against 15 barriers of small molecules on Ru, Rh, Ir and NiAl, derived from measurements (three are those of functionals that match molecular beams, one of them RPBE), the mean absolute error was 0.41 eV (46% of the mean size) in rev-vdW-DF2, 0.50 (55%) in r²SCAN+rVV10, 0.35 (39%) in optB88-vdW and 0.16 (18%) in RPBE. On average rev-vdW-DF2 put the 7 from the gas 0.56 eV (77%) too low, the 5 splittings on the surface 0.29 eV (31%) too low and the 3 recombinations 0.28 eV (22%) too high. In rev-vdW-DF2, 29 differences between them of over 0.2 eV (0.87 on average) were 58% off, and 86% had the right sign. So rev-vdW-DF2 missed our pass mark (0.2 eV and 25%, with differences under 50% off and 85% right in sign). RPBE met it. Trends between faces are barely tested. No measured case had a halogen, a precursor or a large ligand, or was on Mo or a silicide.", "In all 26 whole reactions that were checked against tabulated enthalpies (of metal halides, carbonyls and RuO₄), all four methods put the way from the gaseous precursor to the film too far uphill, by a mean 1.6 to 1.9 eV a molecule (47% to 57% of the mean size). Their spread doesn't show this error, and how it's shared among the steps is unknown.", "A random 162 steps were searched again on PET-MAD alone, about three times as hard and from another seed. In rev-vdW-DF2 its top was over 0.1 eV lower (about 14% of a typical barrier) in 24, and that much higher in 11. Only 10 of the lower ones were converged saddles that lead to the products, and those were at most 0.5 eV lower.", "As a test of the program alone, VASP made r²SCAN+rVV10 single points on the same structures for 1099 steps of smaller fragments without spin. Its barriers differed from our DFT code's by a mean 0.004 eV (0.6% of their mean size), and by at most 0.03."], "outcome": "The top is a saddle that was converged on DFT's forces, with a negative curvature along its mode. DFT relaxations from its two sides gave the structures before and after it. Those could stop at 0.05 eV/Å, so either may be a shelf and no true minimum.", "top_above_the_reactants_eV": {"r²SCAN+rVV10": 1.72, "optB88-vdW": 1.64, "RPBE": 1.82}, "reaction_energy_eV": {"rev-vdW-DF2": 1.07, "r²SCAN+rVV10": 1.1, "optB88-vdW": 1.08, "RPBE": 1.0, "range": "0.10 eV, 9% of their mean size (0.03 eV without RPBE)", "signs": "agree"}, "rates": {"about": "By transition-state theory, at kT/h over the highest in free energy of the top and the two sides, with no tunnelling, diffusion or count of equivalent paths. Where two fragments meet, a constant is per site, and is to be multiplied by both coverages. The adsorbate's atoms vibrate harmonically on a rigid slab, with imaginary modes and those under 50 cm⁻¹ raised to that, which understates the entropy of what is loosely bound.", "°C": [200, 300, 400], "forward": {"rev-vdW-DF2_zero_point_change_to_the_top_eV": -0.06, "rev-vdW-DF2_prefactor_over_the_top_at_300_°C_per_s": "6.0e+12", "log10_rate_constant_per_s": {"rev-vdW-DF2": [-3.9, -0.9, 1.1], "r²SCAN+rVV10": [-5.0, -1.8, 0.4], "optB88-vdW": [-4.1, -1.1, 1.0], "RPBE": [-6.0, -2.7, -0.3], "range": [2.1, 1.8, 1.4], "range_without_RPBE": [1.1, 0.9, 0.7]}}, "backward": {"rev-vdW-DF2_zero_point_change_to_the_top_eV": -0.03, "rev-vdW-DF2_prefactor_over_the_top_at_300_°C_per_s": "1.4e+12", "log10_rate_constant_per_s": {"rev-vdW-DF2": [6.6, 7.6, 8.3], "r²SCAN+rVV10": [5.9, 7.0, 7.8], "optB88-vdW": [6.5, 7.5, 8.2], "RPBE": [3.8, 5.2, 6.3], "range": [2.8, 2.4, 2.0], "range_without_RPBE": [0.7, 0.6, 0.5]}}}, "in_rev-vdW-DF2": {"apart": {"Al(acac)Cl*": "Al to 1 Al and 1 Ni", "AlCl*": "Al to 2 Al and 2 Ni", "acac*": "O to 1 Al (×2)"}, "along_the_path": {"before": {"eV_against_the_top_on_the_structures_mesh": -1.63, "parting_Al1–O7_Å": 1.83, "bonded": "Al to 1 Al and 1 Ni; Cl to 1 Al"}, "top": {"eV_against_the_top_on_the_structures_mesh": 0.0, "parting_Al1–O7_Å": 2.42, "bonded": "Al to 2 Al and 2 Ni; O to 1 Al; O to 1 Al and 1 Ni"}, "after": {"eV_against_the_top_on_the_structures_mesh": -0.28, "parting_Al1–O7_Å": 3.66, "bonded": "Al to 2 Al and 2 Ni; O to 1 Al (×2)"}}, "at_the_top": {"bonds_to_the_slab_Å": {"Al1–Ni(s)": [2.22, 2.8], "Al1–Al(s)": [2.76, 3.04], "O7–Al(s)": [1.94], "O15–Al(s)": [2.01], "O15–Ni(s)": [2.19]}, "own_bonds_Å": {"C2–C6": 1.49, "C6–O7": 1.32, "C6–C8": 1.39, "C8–C10": 1.41, "C10–C11": 1.5, "C10–O15": 1.3, "Al1–Cl16": 2.12}, "bader_charge_e": -0.4, "bader_charges_e": {"Al1": 1.51, "C2": 0.01, "C6": 0.67, "O7": -1.37, "C8": -0.03, "C10": 0.71, "C11": 0.0, "O15": -1.29, "Cl16": -0.82}, "work_function_eV": {"clean": 4.89, "with_it": 4.01}, "d_band_centre_of_the_bonded_atoms_when_clean_eV": -1.53, "largest_move_of_a_slab_atom_Å": 0.22, "wavenumbers_cm-1": "165i 42 44 52 64 74 112 121 132 141 167 170 184 202 220 254 353 420 499 510 544 611 632 813 892 920 992 997 1006 1017 1172 1233 1324 1339 1343 1373 1407 1413 1427 1443 1520 2882 2904 2970 2975 3045 3047 3089", "structure_Å": "Al1 0.00 0.00 1.80; C2 3.63 0.75 3.78; H3 4.40 0.37 3.09; H4 4.12 1.22 4.65; H5 3.05 -0.12 4.12; C6 2.74 1.69 3.03; O7 2.12 1.16 2.00; C8 2.62 3.02 3.42; H9 3.13 3.27 4.35; C10 2.00 4.13 2.79; C11 2.11 5.48 3.44; H12 2.86 6.07 2.88; H13 1.15 6.02 3.36; H14 2.42 5.42 4.49; O15 1.42 4.11 1.63; Cl16 -0.35 -0.08 3.89; Al(s) -2.31 0.74 -0.03; Al(s) 1.16 -1.72 -0.03; Ni(s) 0.17 0.72 -0.30; Ni(s) -1.35 -1.59 -0.08; Al(s) 2.72 0.69 0.21; Al(s) 1.11 5.42 0.14; Ni(s) 1.96 3.04 -0.20"}}, "run_times": ["a search for a fragment's poses with the learned potential PET-MAD (80 atoms): 675 s on 16 vCPUs (AMD EPYC).", "a search for a step's saddles with the learned potential PET-MAD (80 atoms): 2,651 s on 16 vCPUs (AMD EPYC).", "rev-vdW-DF2 search for a saddle and its ends in our DFT code, with the learned potential PET-MAD choosing the steps, 2 runs (80 atoms): 691 to 1,061 s each on 16 vCPUs (AMD EPYC).", "rev-vdW-DF2 relaxation of a slab in our DFT code (64 atoms): 23 s on 16 vCPUs (AMD EPYC).", "rev-vdW-DF2 single point on a slab in our DFT code, with a search for lower electronic states, 3 runs (64 to 80 atoms): 12 to 261 s each on 16 vCPUs (AMD EPYC).", "r²SCAN+rVV10 single point on a slab in our DFT code, with a search for lower electronic states, 2 runs (64 to 80 atoms): 68 to 136 s each on 16 vCPUs (AMD EPYC).", "optB88-vdW single point on a slab in our DFT code, with a search for lower electronic states, 2 runs (64 to 80 atoms): 25 to 50 s each on 16 vCPUs (AMD EPYC).", "RPBE single point on a slab in our DFT code, with a search for lower electronic states, 2 runs (64 to 80 atoms): 17 to 35 s each on 16 vCPUs (AMD EPYC).", "searches for saddles and their ends with a learned potential, and not DFT (80 atoms): 28 s on one shared H100.", "rev-vdW-DF2 force constants of an adsorbate by finite differences in our DFT code, 3 runs (80 atoms): 404 to 543 s each on 16 vCPUs (AMD EPYC)."]}